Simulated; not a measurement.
{"formula": "Ca3RhIn3Ge2", "space_group": "P-62m", "property": "orbital make-up of the electronic states", "method": {"name": "r²SCAN, with Löwdin's projections of the states", "program": "our DFT code", "known_error": "In our tests on 61 crystals, our DFT code and VASP agreed within 0.05 eV on a centre and 1 point on a share nine times in ten, but another choice of orbitals often changes a share by 10 to 60% of itself, and typically moves a centre by 0.1 eV, or by 0.3 for an early metal's d and 0.7 for a metal's p."}, "notes": ["Our DFT code projects the states on free atoms' orbitals, made orthogonal by Löwdin's method, and our own script averages over energy, so counts and shares are approximate.", "A shell's centre is the mean energy of the middle 80% of its filled states, over all its element's atoms, and its marks are the means around their 10% and 90% points. Its count includes its share of the bonds, so a formally empty shell has one too.", "Energies are from the Fermi level, and states are counted down to −12 eV, or −17 for In 5s, In 5p, Ge 4s and Ge 4p. A shell may have gaps between its marks, so its centre is a mean and needn't be a level. Weight in a distant band can pull a mark far out, and the centre too.", "Densities of states are of both spins, and are converged to about 5%, except beside narrow peaks and in dips. Those at the Fermi level are averaged over about 0.1 eV, so beside a steep edge they take in its tail.", "The rest of the states lies in shells that aren't named, such as most elements' outer s, or in no orbital, as between the atoms. Most metals' empty p shells aren't projected on, so their neighbours' counts and shares take in part of that weight.", "The empty d shell of Ca is projected on for the shares, and not for the counts.", "The d shell of Ca is wide enough to take in part of the neighbours' states, so its weight at the Fermi level can be too high.", "These states are calculated without spin–orbit coupling, which would split In 5p."], "values": {"filled_shells": {"Rh 4d": {"electrons_per_atom": 8.6, "centre_eV": -1.78, "lower_mark_eV": -3.0, "upper_mark_eV": -0.9}, "In 5s": {"electrons_per_atom": 1.2, "centre_eV": -5.68, "lower_mark_eV": -8.7, "upper_mark_eV": -2.0}, "In 5p": {"electrons_per_atom": 2.3, "centre_eV": -2.81, "lower_mark_eV": -7.6, "upper_mark_eV": -0.4}, "Ge 4s": {"electrons_per_atom": 1.5, "centre_eV": -8.1, "lower_mark_eV": -9.4, "upper_mark_eV": -3.7}, "Ge 4p": {"electrons_per_atom": 3.6, "centre_eV": -1.93, "lower_mark_eV": -5.1, "upper_mark_eV": -0.5}}, "states_at_the_fermi_level_per_eV_per_atom": 0.63, "mean_states_per_eV_per_atom_in_ranges_from_the_fermi_level": {"−1.5 to 0 eV": 0.72, "−0.3 to 0 eV": 0.65, "0 to 0.3 eV": 0.39, "0 to 1.5 eV": 0.25}, "shares_at_the_fermi_level_percent": {"In 5p": 33, "Ca 3d": 25, "Ge 4p": 19, "Rh 4d": 11, "In 5s": 5, "Ge 4s": 1, "the rest": 6}, "states_at_the_fermi_level_per_eV_per_atom_of_its_element": {"Ca 3d": 0.47, "Rh 4d": 0.64, "In 5s": 0.086, "In 5p": 0.62, "Ge 4s": 0.019, "Ge 4p": 0.54}}, "structure": {"cell": {"a": 7.339, "c": 4.392}, "sites": [["Ca", "3f", 0.4143, 0, 0], ["Rh", "1a", 0, 0, 0], ["In", "3g", 0.7579, 0, 0.5], ["Ge", "2d", "1/3", "2/3", 0.5]], "relaxed_in": "r²SCAN", "starting_structure": "a calculated one from the Alexandria database"}, "ground_state": {"method": "r²SCAN", "program": "our DFT code", "energy_above_hull_meV_per_atom": 43, "magnetic_order": "none"}, "notes_on_the_results": {"notes": ["Within 1.5 eV of the Fermi level the density of states, per eV and atom and averaged over about 0.1 eV, is highest (1.27) at −1.45 eV. It stays above half of that from −2.33 to −0.93 eV, which reaches beyond those 1.5 eV. Within 1.5 eV of the Fermi level it is lowest (0.092) at +0.80 eV."]}, "run_times": {"this_property": ["Our DFT code, r²SCAN single point with density of states, 2 runs (9 atoms, 288 k-points, 1,815-point k-mesh for the density of states): 21 to 26 s each on 16 vCPUs (AMD EPYC).", "Of these, the runs added for the analysis of the shells (methods run: r²SCAN) used 5.6 vCPU-minutes.", "Of these, the runs added for the analysis of the Fermi level (methods run: r²SCAN) used 6.9 vCPU-minutes.", "A calculation may also rest on runs that weren't added for it."]}}